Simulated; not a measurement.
{"formula": "CaZnF4", "space_group": "I4_1/a", "property": "point defect", "of": {"defect": "interstitial H"}, "method": {"name": "DD-RSH-CAM supercell at one k-point, with the atoms held where r²SCAN left them after a search in PBEsol, and corrected for its size", "program": "VASP 6.6.1, with our DFT code for the band gap and the permittivities, and pydefect 0.10.1 for the correction", "known_error": "Hydrogen's levels were 0.13 eV from measured ones on average in eight semiconductors, though in wide gaps it came out deep where a shallow state is also seen."}, "notes": ["Charges from +1 to −1 were calculated, in a supercell of 60 atoms whose images lie 10.0 Å apart. There, at one mean-value k-point, away from Γ, VASP relaxed eleven defect structures with PBEsol, and then, with r²SCAN, the best at each charge that the defect held. A relaxation stops, often at its first step in the second functional, once it is predicted to gain under 4 meV more in the first or 8 meV in the second, and that gain is counted. One that runs out of steps may have up to 50 meV left. The size correction (after Kumagai and Oba) uses a static permittivity of 10.9 to 13.0 by axis.", "Only its likeliest places were calculated, so a lower one may have been missed. Only the nearest neighbours are listed, so longer bonds may be left out.", "In our tests on seven alkali halides, DD-RSH-CAM's gap was within 0.45 eV of the measured one in five, and 0.8 and 1.3 eV too wide in the two fluorides. So this gap may be too wide, and levels may lie nearer one edge or both than is given.", "The remaining notes are on the crystal's structure and ground state.", "The gap of a halide in r²SCAN is typically 25 to 35% too narrow, by our tests."], "caution": "Some of these results are doubtful; see the notes after them.", "values": {"host_band_gap_eV": 11.87, "stable_charges": [1, -1], "transition_levels": [{"charges": "+1/-1", "above_valence_band_eV": 8.62, "below_conduction_band_eV": 3.25}]}, "structure": {"origin_choice": 2, "cell": {"a": 5.256, "c": 10.988}, "sites": [["Ca", "4a", 0, 0.25, 0.125], ["Zn", "4b", 0, 0.25, 0.625], ["F", "16f", 0.1795, 0.0095, 0.2857]], "relaxed_in": "r²SCAN", "starting_structure": "a measured one from the Crystallography Open Database"}, "ground_state": {"method": "r²SCAN", "program": "our DFT code", "energy_above_hull_meV_per_atom": 13, "magnetic_order": "none"}, "notes_on_the_results": {"notes": ["VASP then ran DD-RSH-CAM on three of the defect's structures and on the perfect cell, with the atoms held. Those are the states that were stable in r²SCAN or might become so, and the hybrid hasn't tested any other charge. The valence-band top is the perfect cell's highest level, moved by r²SCAN's step from its k-point to the true top, and the gap of 11.9 eV is DD-RSH-CAM's by our DFT code. DD-RSH-CAM's share of exact exchange falls from 100% at short range to 44% at long range, which is the inverse of the crystal's electronic permittivity, and is half way between at 0.3 Å.", "As the Fermi level rises through the gap, the defect's charge goes from +1 to −1. (+1/−1) lies 8.62 eV above the valence-band top and 3.25 eV below the conduction-band bottom. It takes more than one electron at once (negative U), and there the charge 0 lies 1.59 eV higher.", "Counting from the valence-band top, the study from r²SCAN's energies, in HSE06's gap of 7.8 eV, has (+1/−1) at 5.40 eV. That puts (+1/−1) 2.35 eV below HSE06's conduction-band bottom.", "At a charge of +1, it has 2 F at 1.15 Å. At a charge of −1, it has 2 Zn at 1.67 to 1.71 Å, and 2 F atoms have moved 0.9 Å away from it.", "At a charge of +1, DD-RSH-CAM leaves a force of 0.9 eV/Å, net of any in the perfect cell, on an atom, so that state might gain up to some tenths of an eV by relaxing.", "The remaining notes are on the crystal's structure and ground state.", "Learned potentials relaxed some other structures of this formula and put them higher, and DFT didn't calculate them, so one may still be lower."]}, "run_times": {"this_property": ["Our DFT code, r²SCAN DFPT permittivity and Born charges with their ground state (12 atoms, 75 k-points, further k-points of its own for the field's response): 8 s on 16 vCPUs (AMD EPYC).", "Our DFT code, RPA@r²SCAN dielectric matrix at one q-point with its ground state (12 atoms, 9 k-points, 633 empty bands, 150 eV screening cutoff): 13 s on 16 vCPUs (AMD EPYC).", "Our DFT code, DD-RSH-CAM single point (12 atoms, 32 k-points): 18 s on 16 vCPUs (AMD EPYC).", "Our DFT code, r²SCAN single point (12 atoms, 75 k-points): 7 s on 4 vCPUs (AMD EPYC).", "Our DFT code, HSE06 single point (12 atoms, 32 k-points): 13 s on 16 vCPUs (AMD EPYC).", "Our DFT code, r²SCAN single point with band energies (12 atoms, 128 k-points, bands at 4 k-points): 6 s on 4 vCPUs (AMD EPYC).", "Our DFT code, r²SCAN DFPT Γ-point phonons, permittivity and Born charges with their ground state (12 atoms, 75 k-points, further k-points of its own for the field's response): 14 s on 16 vCPUs (AMD EPYC).", "pydefect, finite-size charge corrections, 13 runs: 2 to 3 s each on 4 vCPUs (Intel Xeon), summing to 29 s.", "Its runs, timed or not, include those on the perfect crystal, and the semilocal search for the defect's structures."]}}